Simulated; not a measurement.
{"formula": "Ti5IrPt4", "space_group": "P4/mmm", "property": "relaxed structure and formation energy", "method": {"name": "r²SCAN", "program": "dft", "known_error": "On alloys and other crystals with few anions or none in our tests, it missed measured formation enthalpies by 0.05 eV per atom and volumes by 1.5% on average. Its competing phases and elements may have used any of our builds. Put on one zero, their energies agreed within 0.13 meV per atom in nine of ten, but about one magnetic run in fifty ended in another state."}, "notes": ["A learned potential took the relaxation's first steps, and DFT finished it. No distortion of lower symmetry was looked for, except any that an order of spins or orbitals brings, so the crystal may be unstable against one.", "The values with spin–orbit coupling rest on a further run, with no atom moved and the spins started along c. All the others leave it out.", "The hull is built from a list of measured and predicted phases of these elements, in the same method. Most of those were relaxed by a learned potential and then loosely by DFT, which in a few left the potential's cell as it was.", "In our tests the cohesive energies of 22 transition metals missed by 0.4 eV per atom on average, and a compound carries its elements' errors in proportion.", "The states at the Fermi level are averaged over about 0.1 eV.", "A label such as Ti1 counts that element's sites, in the structure's order.", "The formation energy is relative to ω-Ti (lower in r²SCAN than its usual form), fcc Ir and fcc Pt.", "Our list of phases has no other structure of this formula, so none was compared.", "r²SCAN can give a metal moments that are too large, or that the real one lacks, and can choose the wrong order."], "caution": "Some of these results are doubtful; see the notes after them.", "structure": {"cell": {"a": 2.835, "c": 19.022}, "sites": [["Ti", "1a", 0, 0, 0], ["Ti", "2g", 0, 0, 0.2026], ["Ti", "2g", 0, 0, 0.406], ["Ir", "1d", 0.5, 0.5, 0.5], ["Pt", "2h", 0.5, 0.5, 0.1017], ["Pt", "2h", 0.5, 0.5, 0.3039]], "relaxed_in": "r²SCAN", "before_relaxation": {"source": "a calculated one from the Alexandria database", "space_group": "P4/mmm", "cell": {"a": 2.864, "c": 18.9}, "sites": [["Ti", "1a", 0, 0, 0], ["Ti", "2g", 0, 0, 0.2023], ["Ti", "2g", 0, 0, 0.4059], ["Ir", "1d", 0.5, 0.5, 0.5], ["Pt", "2h", 0.5, 0.5, 0.1016], ["Pt", "2h", 0.5, 0.5, 0.3037]]}}, "values": {"formation_energy_eV_per_atom": -0.972, "energy_above_hull_meV_per_atom": 23, "cohesive_energy_eV_per_atom": 6.3, "band_gap_eV": 0.0, "states_at_fermi_level_per_eV_per_atom": 0.64, "unenhanced_sommerfeld_coefficient_mJ_per_K2_per_mol_of_atoms": 1.5, "density_g_per_cm3": 13.16, "volume_Å3_per_atom": 15.29, "magnetic_order": "antiferromagnetic", "kind_of_order_is_decided_in_this_method": false, "net_moment_μB_per_formula_unit": 0.0, "formation_energy_with_spin_orbit_eV_per_atom": -0.963, "band_gap_with_spin_orbit_eV": 0.0, "states_at_fermi_level_with_spin_orbit_per_eV_per_atom": 0.64, "dimensions_of_bonding": 3, "is_polar": false, "nearest_neighbours_Å": {"Ti–Ir": 2.69, "Ti–Pt": 2.78}, "neighbours": {"Ti1": "8 Pt at 2.79 Å and 4 Ti at 2.83 Å [cuboctahedron]", "Ti2": "8 Pt at 2.78 Å and 4 Ti at 2.83 Å [cuboctahedron]", "Ti3": "4 Ir at 2.69 Å, 4 Pt at 2.79 Å and 4 Ti at 2.83 Å [cuboctahedron]", "Ir": "8 Ti at 2.69 Å and 4 Ir at 2.83 Å [cuboctahedron]", "Pt1": "8 Ti (4 at 2.78 and 4 at 2.79 Å) and 4 Pt at 2.83 Å [cuboctahedron]", "Pt2": "8 Ti (4 at 2.78 and 4 at 2.79 Å) and 4 Pt at 2.83 Å [cuboctahedron]"}, "shortest_distances_of_other_pairs_Å": {"Ir–Pt": 3.73}, "lowest_mixture_of_other_formulas": [{"formula": "TiPt", "space_group": "P2_1/m", "share_of_atoms": 0.8, "formation_energy_eV_per_atom": -1.005, "structure_is_by_analogy": true}, {"formula": "TiIr", "space_group": "Cmmm", "share_of_atoms": 0.2, "formation_energy_eV_per_atom": -0.957, "structure_is_from": "OQMD"}], "energy_above_that_mixture_meV_per_atom": 23}, "notes_on_the_results": {"notes": ["The magnetic order is undecided, since the lowest states are too close to rank with confidence."]}, "run_times": {"relaxation_and_ground_state": ["The learned potential PET-MAD, first guess at the structure, which DFT may not use (10 atoms): 17 s on 4 vCPUs (AMD EPYC).", "r²SCAN single point, 17 runs (10 atoms): from 13 s (288 k-points, light settings) to 58 s (576 k-points, spin-polarised) on 4 vCPUs (AMD EPYC), summing to 8.0 min.", "r²SCAN single point, 12 runs (spin-polarised): from 13 s (20 atoms, 196 k-points, light settings) to 46 s (40 atoms, 72 k-points, light settings) on 16 vCPUs (AMD EPYC), summing to 4.9 min.", "r²SCAN relaxation (10 atoms, 242 k-points, spin-polarised, 4 steps): 17 s on 16 vCPUs (AMD EPYC).", "r²SCAN single point, 10 runs (20 atoms, spin-polarised, light settings): from 65 s to 2.5 min (both of those: 144 k-points) on 16 vCPUs (AMD EPYC), summing to 15 min.", "r²SCAN single point with band energies (20 atoms, 288 k-points, bands at 115 k-points, spin-polarised): 56 s on 16 vCPUs (AMD EPYC).", "r²SCAN single point with density of states (20 atoms, 98 k-points, 784-point k-mesh for the density of states, spin-polarised): 34 s on 16 vCPUs (AMD EPYC).", "r²SCAN+SOC single point with density of states (20 atoms, 98 k-points, 784-point k-mesh for the density of states): 2.2 min on 16 vCPUs (AMD EPYC).", "Together these used 6.9 vCPU-hours."]}}